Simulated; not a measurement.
{"step": "HfCp2(NH)* → HfCp(NH)* + (Cp)*", "abbreviations": {"Cp": "cyclopentadienyl, C5H5"}, "face": "HfN(100)", "about": "Part of a network of reactions for the thermal atomic layer deposition of HfN on itself. The slab was cut from the crystal at rev-vdW-DF2's lattice (a = 4.529 Å), and is 6.9 Å thick, with its lowest 50% of atoms held and Hf and N outermost. In rev-vdW-DF2 it had the lowest surface energy of 6 endings with the film's own formula, of 6 low-index faces that aren't polar, each in its smallest cell. In rev-vdW-DF2's tests of this slab with Cl, CO and an adatom, a finer k-mesh than the energies' moved an energy of adsorption by up to 0.02 eV (1.1%), a wider cell (where the site was the same) by 0.01 eV (0.6%), and more held layers by 0.07 eV (3.0%), where the percentages are of those energies' mean size. Its low work function can bring the program's warning of density in the vacuum, but 7.5 Å more vacuum moved the energies of NH₃, NH₂ and Br by at most 0.001 eV (0.1% of their binding). Vibrations are taken on a rigid slab, so by the reduced mass the stretch of a bond to one of its N, other than H's, can be a quarter or more too low.", "method": "Plane-wave PAW DFT in our DFT code. rev-vdW-DF2 made the structures and vibrations, from starts that learned potentials proposed, and r²SCAN+rVV10, optB88-vdW and RPBE are single points on those structures. optB88-vdW is close kin to rev-vdW-DF2, so their agreement shows little, and RPBE has no dispersion, so it binds large fragments too weakly. A star marks what is adsorbed. Each fragment is alone in its cell on a clean face, where a film that grows is crowded and rough. Energies are electronic, with no zero-point energy unless they say so. The slab is Hf60N60, with its lowest 60 atoms held, in a cell of 1.54 nm² by 27.5 Å, with a dipole correction. Its k-mesh is 2×2 shifted for structures and 3×3 shifted for energies, which are extrapolated from a Gaussian smearing of 0.2 eV. Each energy had a search for lower electronic states. rev-vdW-DF2's also tested for a magnet, and the other methods have spin only where it found one. Wavenumbers are with the slab held still, so by the reduced mass the stretch of a bond to one of its atoms is too low, by up to about half where that atom is much the lighter. Reactants and products are each at their lowest found, and apart, from runs that aren't among those timed here. Atoms count as bonded within 1.22 times the sum of their covalent radii plus 0.1 Å, and hollows of different stacking aren't told apart.", "search": "The learned potential PET-MAD began 32 scans, and refined the lowest. Another learned potential climbed from 32 copies of the lowest tops. A second search began from a low pose of HfCp2(NH)* that DFT had relaxed. DFT tried 4 of the lowest paths, and a lower one may exist. Moves between sites and conformers are taken to be faster than the step. One calculator jumped between all these structures, which is the likely cause of any warning on its trajectory's energy.", "known_errors": ["Against 15 barriers of small molecules on Ru, Rh, Ir and NiAl, derived from measurements (three are those of functionals that match molecular beams, one of them RPBE), the mean absolute error was 0.41 eV (46% of the mean size) in rev-vdW-DF2, 0.50 (55%) in r²SCAN+rVV10, 0.35 (39%) in optB88-vdW and 0.16 (18%) in RPBE. On average rev-vdW-DF2 put the 7 from the gas 0.56 eV (77%) too low, the 5 splittings on the surface 0.29 eV (31%) too low and the 3 recombinations 0.28 eV (22%) too high. In rev-vdW-DF2, 29 differences between them of over 0.2 eV (0.87 on average) were 58% off, and 86% had the right sign. So rev-vdW-DF2 missed our pass mark (0.2 eV and 25%, with differences under 50% off and 85% right in sign). RPBE met it. Trends between faces are barely tested. No measured case had a halogen, a precursor or a large ligand, or was on Mo or a silicide.", "In all 26 whole reactions that were checked against tabulated enthalpies (of metal halides, carbonyls and RuO₄), all four methods put the way from the gaseous precursor to the film too far uphill, by a mean 1.6 to 1.9 eV a molecule (47% to 57% of the mean size). Their spread doesn't show this error, and how it's shared among the steps is unknown.", "A random 162 steps were searched again on PET-MAD alone, about three times as hard and from another seed. In rev-vdW-DF2 its top was over 0.1 eV lower (about 14% of a typical barrier) in 24, and that much higher in 11. Only 10 of the lower ones were converged saddles that lead to the products, and those were at most 0.5 eV lower.", "As a test of the program alone, VASP made r²SCAN+rVV10 single points on the same structures for 1099 steps of smaller fragments without spin. Its barriers differed from our DFT code's by a mean 0.004 eV (0.6% of their mean size), and by at most 0.03."], "outcome": "The top is a saddle that was converged on DFT's forces, with a negative curvature along its mode. DFT relaxations from its two sides gave the structures before and after it. Those could stop at 0.05 eV/Å, so either may be a shelf and no true minimum.", "top_above_the_reactants_eV": {"rev-vdW-DF2": 0.22, "r²SCAN+rVV10": 0.25, "optB88-vdW": 0.17, "RPBE": -0.06, "range": "0.31 eV, 177% of their mean size (0.08 eV without RPBE)"}, "reaction_energy_eV": {"rev-vdW-DF2": -0.21, "r²SCAN+rVV10": -0.26, "optB88-vdW": -0.27, "RPBE": -0.47, "range": "0.26 eV, 86% of their mean size (0.06 eV without RPBE)", "signs": "agree"}, "rates": {"about": "By transition-state theory, at kT/h over the highest in free energy of the top and the two sides, with no tunnelling, diffusion or count of equivalent paths. Where two fragments meet, a constant is per site, and is to be multiplied by both coverages. The adsorbate's atoms vibrate harmonically on a rigid slab, with imaginary modes and those under 50 cm⁻¹ raised to that, which understates the entropy of what is loosely bound.", "°C": [200, 300, 400], "forward": {"rev-vdW-DF2_zero_point_change_to_the_top_eV": 0.04, "rev-vdW-DF2_prefactor_over_the_top_at_300_°C_per_s": "1.8e+13", "log10_rate_constant_per_s": {"rev-vdW-DF2": [10.5, 11.0, 11.4], "r²SCAN+rVV10": [10.2, 10.7, 11.1], "optB88-vdW": [11.1, 11.5, 11.8], "RPBE": [13.0, 13.1, 13.1], "range": [2.8, 2.4, 2.0], "range_without_RPBE": [0.9, 0.8, 0.7]}}, "backward": {"rev-vdW-DF2_zero_point_change_to_the_top_eV": -0.01, "rev-vdW-DF2_prefactor_over_the_top_at_300_°C_per_s": "9.5e+11", "log10_rate_constant_per_s": {"rev-vdW-DF2": [7.5, 8.2, 8.8], "r²SCAN+rVV10": [6.7, 7.6, 8.2], "optB88-vdW": [7.4, 8.2, 8.7], "RPBE": [7.2, 8.1, 8.6], "range": [0.8, 0.6, 0.6], "range_without_RPBE": [0.8, 0.6, 0.6]}}}, "in_rev-vdW-DF2": {"apart": {"HfCp2(NH)*": "Hf to 4 Hf and 1 N; C to 1 Hf (×3); N to 1 Hf", "HfCp(NH)*": "Hf to 4 Hf and 1 N; C to 1 Hf; N to 1 Hf", "(Cp)*": "C to 1 Hf (×2)"}, "along_the_path": {"before": {"eV_against_the_top_on_the_structures_mesh": -0.23, "parting_Hf1–C2_Å": 2.47, "bonded": "Hf to 4 Hf and 1 N; C to 1 Hf (×3); N to 1 Hf"}, "top": {"eV_against_the_top_on_the_structures_mesh": 0.0, "parting_Hf1–C2_Å": 3.03, "bonded": "Hf to 4 Hf and 1 N; C to 1 Hf; N to 1 Hf"}, "after": {"eV_against_the_top_on_the_structures_mesh": -0.36, "parting_Hf1–C2_Å": 4.0, "bonded": "Hf to 4 Hf and 1 N; C to 1 Hf (×2); N to 1 Hf"}}, "at_the_top": {"bonds_to_the_slab_Å": {"Hf1–N(s)": [2.24], "Hf1–Hf(s)": [3.12, 3.14, 3.24, 3.34], "C2–Hf(s)": [2.51], "N22–Hf(s)": [2.08]}, "own_bonds_Å": {"Hf1–H3": 2.3, "C2–C4": 1.46, "C4–C6": 1.41, "C6–C8": 1.43, "C2–C10": 1.46, "C8–C10": 1.41, "Hf1–C12": 2.54, "Hf1–C14": 2.53, "C12–C14": 1.42, "Hf1–C16": 2.49, "C14–C16": 1.43, "Hf1–C18": 2.49, "C16–C18": 1.43, "Hf1–C20": 2.52, "C12–C20": 1.42, "C18–C20": 1.42, "Hf1–N22": 2.03}, "bader_charge_e": -0.94, "bader_charges_e": {"Hf1": 1.56, "C2": -0.3, "C4": -0.16, "C6": -0.11, "C8": -0.12, "C10": -0.15, "C12": -0.16, "C14": -0.17, "C16": -0.18, "C18": -0.15, "C20": -0.15, "N22": -1.43}, "work_function_eV": {"clean": 2.87, "with_it": 3.07}, "d_band_centre_of_the_bonded_atoms_when_clean_eV": 1.44, "largest_move_of_a_slab_atom_Å": 0.27, "wavenumbers_cm-1": "86i 40 51 58 66 85 88 109 119 167 193 215 258 263 270 286 479 488 564 581 581 594 600 652 695 696 727 736 755 765 774 802 821 829 841 843 844 860 937 979 993 996 1029 1039 1045 1048 1073 1109 1193 1240 1268 1343 1352 1354 1379 1412 1415 1418 2750 3071 3077 3089 3100 3107 3123 3132 3137 3149 3435", "structure_Å": "Hf1 0.00 0.00 2.22; C2 2.61 -1.52 2.43; H3 1.88 -1.00 3.08; C4 3.98 -1.00 2.49; H5 4.21 0.06 2.65; C6 4.87 -2.07 2.60; H7 5.95 -2.00 2.74; C8 4.12 -3.29 2.62; H9 4.52 -4.29 2.76; C10 2.75 -2.96 2.51; H11 1.91 -3.65 2.67; C12 -0.55 -1.41 4.25; H13 -0.02 -2.35 4.42; C14 -1.76 -1.25 3.54; H15 -2.34 -2.04 3.07; C16 -2.10 0.14 3.55; H17 -3.01 0.58 3.14; C18 -1.09 0.82 4.30; H19 -1.06 1.89 4.50; C20 -0.14 -0.14 4.73; H21 0.75 0.07 5.32; N22 1.17 1.65 2.19; H23 1.37 2.28 2.98; Hf(s) 1.32 1.90 0.13; Hf(s) 2.12 -1.29 -0.02; Hf(s) -1.87 1.11 -0.04; Hf(s) -1.05 -2.04 -0.07; N(s) 0.17 -0.04 -0.01"}}, "notes": ["Whatever has over nine atoms other than H is in a wider cell than the rest. Each energy is taken against its own cell's clean slab.", "In RPBE the top lies below the reactants or the products, so the barrier is only the rise to the higher of those."], "doubts": ["Some of these results are doubtful; see the notes after them."], "notes_on_the_results": {"doubts": ["HfCp2(NH)* has a ring that lies on the slab, and holds its Hf by only one carbon, so it's well on the way to splitting."]}, "run_times": ["a search for a fragment's poses with the learned potential PET-MAD (143 atoms): 1,358 s on 16 vCPUs (AMD EPYC).", "a search for a step's saddles with the learned potential PET-MAD, 2 runs (143 atoms): 1,965 to 3,760 s each on 16 vCPUs (Intel Xeon).", "rev-vdW-DF2 search for a saddle and its ends in our DFT code, with the learned potential PET-MAD choosing the steps, 3 runs (143 atoms): 1,407 to 24,207 s each on 16 vCPUs (Intel Xeon).", "rev-vdW-DF2 relaxation of a slab in our DFT code (120 atoms): 125 s on 16 vCPUs (AMD EPYC).", "a run of our DFT code that needed more memory, 5 runs (120 to 143 atoms): 345 to 3,195 s each on 16 vCPUs (AMD EPYC, Intel Xeon).", "rev-vdW-DF2 single point on a slab in our DFT code, with a search for lower electronic states, 2 runs (120 to 143 atoms): 917 to 1,102 s each on 32 vCPUs (AMD EPYC, Intel Xeon).", "r²SCAN+rVV10 single point on a slab in our DFT code, with a search for lower electronic states, 2 runs (120 to 143 atoms): 994 to 1,724 s each on 16 vCPUs (Intel Xeon).", "optB88-vdW single point on a slab in our DFT code, with a search for lower electronic states, 2 runs (120 to 143 atoms): 186 to 323 s each on 16 vCPUs (AMD EPYC, Intel Xeon).", "RPBE single point on a slab in our DFT code, with a search for lower electronic states, 2 runs (120 to 143 atoms): 184 to 226 s each on 16 vCPUs (AMD EPYC, Intel Xeon).", "rev-vdW-DF2 single point on a slab in our DFT code, with a search for lower electronic states (120 atoms): 122 s on 16 vCPUs (AMD EPYC).", "searches for saddles and their ends with a learned potential, and not DFT (143 atoms): 34 s on one shared H100.", "rev-vdW-DF2 force constants of an adsorbate by finite differences in our DFT code, 4 runs (143 atoms): 1,397 to 3,082 s each on 32 vCPUs (AMD EPYC, Intel Xeon)."]}